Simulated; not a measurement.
{"formula": "La2MnPt4Ga3", "space_group": "P-4m2", "property": "magnetic ground state among collinear orders", "method": {"name": "r²SCAN", "program": "dft", "known_error": "On metals of V to Ni other than oxides and halides in our tests, it told rightly whether a magnet has a net moment or is an antiferromagnet in 82 of 96, made strong magnets' net moments 14% too large on average, and gave moments to 13 of 22 that have no magnetic order. Its competing phases and elements may have used any of our builds. Put on one zero, their energies agreed within 0.13 meV per atom in nine of ten, but about one magnetic run in fifty ended in another state."}, "notes": ["The moments are spins alone, and a site's is that within a sphere whose radius is about 0.4 of its atom's shortest bond.", "The values with spin–orbit coupling rest on a further run, with no atom moved and the spins started along c. All the others leave it out.", "Plain r²SCAN's moments in the antiferromagnetic metals that we tested were about right where the measured ones are large, but 1 to 2 μB too high where those are about 2 μB or less. Plain r²SCAN also gives moments, small or large, to many metals that have no magnetic order."], "caution": "Some of these results are doubtful; see the notes after them.", "structure": {"cell": {"a": 4.227, "c": 10.912}, "sites": [["La", "2g", 0, 0.5, 0.2503], ["Mn", "1a", 0, 0, 0], ["Pt", "1c", 0.5, 0.5, 0.5], ["Pt", "1d", 0, 0, 0.5], ["Pt", "2g", 0, 0.5, 0.8607], ["Ga", "1b", 0.5, 0.5, 0], ["Ga", "2g", 0, 0.5, 0.6289]], "relaxed_in": "r²SCAN", "starting_structure": "a calculated one from the Alexandria database"}, "values": {"magnetic_order": "antiferromagnetic", "kind_of_order_is_decided_in_this_method": true, "net_moment_μB_per_formula_unit": 0.0, "site_moments_μB": {"Mn": [3.98, -3.98]}, "with_spin_orbit": {"sizes_of_spin_moments_μB": {"Mn": 3.97}}, "without_it_on_the_same_k_points": {"sizes_of_spin_moments_μB": {"Mn": 3.98}}, "list_of_orders": [{"order": "the ground state's order (spins opposed in all of the Mn–Mn pairs at 4.22 Å and all at 10.94 Å)", "energy_meV_per_magnetic_atom": -20}, {"order": "spins opposed in all of the Mn–Mn pairs at 4.22 Å and half at 10.94 Å", "energy_meV_per_magnetic_atom": -8.2}, {"order": "parallel spins", "energy_meV_per_magnetic_atom": 0}, {"order": "spins opposed in all of the Mn–Mn pairs at 4.22 Å and none at 10.94 Å", "energy_meV_per_magnetic_atom": 5.6}]}, "ground_state": {"method": "r²SCAN", "program": "dft", "energy_above_hull_meV_per_atom": 25}, "notes_on_the_results": {"notes": ["By their coarse meshes of k-points, the list's energies can be several meV off.", "Spins are opposed in all of the Mn–Mn pairs at 4.23 Å and in none at 5.98 Å. The spins form alternating (111) layers, 2.9 Å apart.", "This is the lowest state found from seven collinear starts. The list's distances and energies, per Mn, are from rougher runs with fewer k-points, on the structure relaxed from parallel spins. With the two compared states relaxed and with the full k-points, this state lies 22 meV per Mn below parallel spins. The list leaves out further states, from +12.4 up."]}}